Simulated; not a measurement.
{"formula": "Tm5Ru2", "space_group": "C2/c", "property": "orbital make-up of the electronic states", "method": {"name": "r²SCAN, with Löwdin's projections of the states", "program": "our DFT code", "known_error": "In our tests on 61 crystals, our DFT code and VASP agreed within 0.05 eV on a centre and 1 point on a share nine times in ten, but another choice of orbitals often changes a share by 10 to 60% of itself, and typically moves a centre by 0.1 eV, or by 0.3 for an early metal's d and 0.7 for a metal's p."}, "notes": ["Our DFT code projects the states on free atoms' orbitals, made orthogonal by Löwdin's method, and our own script averages over energy, so counts and shares are approximate.", "A shell's centre is the mean energy of the middle 80% of its filled states, over all its element's atoms, and its marks are the means around their 10% and 90% points. Its count includes its share of the bonds, so a formally empty shell has one too.", "Energies are from the Fermi level, and states are counted down to −12 eV, or −17 for Tm 5d. A shell may have gaps between its marks, so its centre is a mean and needn't be a level. Weight in a distant band can pull a mark far out, and the centre too.", "Densities of states are of both spins, and are converged to about 5%, except beside narrow peaks and in dips. Those at the Fermi level are averaged over about 0.1 eV, so beside a steep edge they take in its tail.", "The rest of the states lies in shells that aren't named, such as most elements' outer s, or in no orbital, as between the atoms. Most metals' empty p shells aren't projected on, so their neighbours' counts and shares take in part of that weight.", "The d shell of Tm is wide enough to take in part of the neighbours' states, so its weight in the filled states and at the Fermi level can be too high.", "The remaining notes are on the crystal's structure and ground state.", "Tm is calculated as trivalent, with its 4f electrons held in the core, so their moment and levels are left out. Its PAW file is pslibrary's, regenerated with an added f projector that was set by agreement with VASP."], "values": {"filled_shells": {"Tm 5d": {"electrons_per_atom": 1.9, "centre_eV": -1.91, "lower_mark_eV": -3.2, "upper_mark_eV": -0.3}, "Ru 4d": {"electrons_per_atom": 7.6, "centre_eV": -2.12, "lower_mark_eV": -3.0, "upper_mark_eV": -1.3}}, "states_at_the_fermi_level_per_eV_per_atom": 0.68, "mean_states_per_eV_per_atom_in_ranges_from_the_fermi_level": {"−1.5 to 0 eV": 0.62, "−0.3 to 0 eV": 0.65, "0 to 0.3 eV": 0.69, "0 to 1.5 eV": 0.93}, "shares_at_the_fermi_level_percent": {"Tm 5d": 71, "Ru 4d": 12, "the rest": 17}, "states_at_the_fermi_level_per_eV_per_atom_of_its_element": {"Tm 5d": 0.68, "Ru 4d": 0.29}}, "structure": {"cell": {"a": 15.381, "b": 6.212, "c": 7.165, "beta": 97.32}, "sites": [["Tm", "4e", 0, 0.0795, 0.25], ["Tm", "8f", 0.093, 0.3866, 0.9132], ["Tm", "8f", 0.2167, 0.0753, 0.3162], ["Ru", "8f", 0.1107, 0.2154, 0.5764]], "relaxed_in": "r²SCAN", "starting_structure": "a calculated one from the Materials Project"}, "ground_state": {"method": "r²SCAN", "program": "our DFT code", "energy_above_hull_meV_per_atom": 0, "magnetic_order_without_4f_moments": "none"}, "notes_on_the_results": {"notes": ["Within 1.5 eV of the Fermi level the density of states, per eV and atom and averaged over about 0.1 eV, is highest (1.20) at +0.90 eV. Within 1.5 eV of the Fermi level it is lowest (0.39) at −0.65 eV."]}, "run_times": {"this_property": ["Our DFT code, r²SCAN single point with density of states (14 atoms, 180 k-points, 1,440-point k-mesh for the density of states): 95 s on 16 vCPUs (AMD EPYC)."]}}